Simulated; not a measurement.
{"formula": "C4H10BClN2O", "space_group": "P-1", "property": "spin–orbit splittings at the band edges", "method": {"name": "r²SCAN with spin–orbit coupling", "program": "dft", "known_error": "In our tests on 11 semiconductors with no atom heavier than tellurium, r²SCAN's split-off energies were typically 5% under the measured ones (in Carrier and Wei, arXiv:cond-mat/0403409), while its gaps are usually too narrow, and its spin splittings have had only one test against measurement (Sakano et al., arXiv:1205.3005)."}, "notes": ["The bands, and so the gap, were made self-consistent with spin–orbit coupling, with no atom moved.", "The crystal has an inversion, which with time reversal keeps every level twofold, so no band's spins are split.", "Coordinates of k are in the reciprocal axes of the conventional cell.", "The remaining notes are on the crystal's structure and ground state.", "In a crystal of molecules, the gap in r²SCAN+rVV10 was typically 35 to 45% narrower than by G₀W₀ in our tests."], "structure": {"cell": {"a": 6.241, "b": 6.373, "c": 9.268, "alpha": 84.87, "beta": 86.96, "gamma": 78.56}, "sites": [["C", "2i", 0.1377, 0.2879, 0.1737], ["C", "2i", 0.2747, 0.8039, 0.5063], ["C", "2i", 0.3015, 0.2687, 0.7463], ["C", "2i", 0.313, 0.0924, 0.1542], ["H", "2i", 0.1078, 0.324, 0.2861], ["H", "2i", 0.143, 0.7197, 0.4895], ["H", "2i", 0.133, 0.8644, 0.2417], ["H", "2i", 0.1815, 0.4256, 0.1097], ["H", "2i", 0.2406, 0.8877, 0.6047], ["H", "2i", 0.3173, 0.0454, 0.0439], ["H", "2i", 0.4312, 0.692, 0.5137], ["H", "2i", 0.4231, 0.5402, 0.293], ["H", "2i", 0.4571, 0.6716, 0.0928], ["H", "2i", 0.4711, 0.1291, 0.1769], ["B", "2i", 0.4659, 0.6933, 0.2204], ["O", "2i", 0.2832, 0.9731, 0.3952], ["N", "2i", 0.1276, 0.2442, 0.725], ["N", "2i", 0.2867, 0.9011, 0.2514], ["Cl", "2i", 0.1187, 0.7448, 0.8931]], "relaxed_in": "r²SCAN+rVV10", "starting_structure": "a measured one from the Crystallography Open Database"}, "values": {"r²SCAN_gap_without_the_coupling_eV": 5.59, "r²SCAN_gap_with_the_coupling_eV": 5.59, "valence_top_at": "zone-boundary point k = (0.5, 0.5, 0.5)", "conduction_bottom_at": "zone-boundary point k = (0, 0.5, 0)", "valence_spin_splitting_meV": 0, "valence_spin_splitting_coefficient_α_eV_Å": 0, "conduction_spin_splitting_meV": 0, "conduction_spin_splitting_coefficient_α_eV_Å": 0}, "ground_state": {"method": "r²SCAN+rVV10", "program": "dft", "energy_above_hull_meV_per_atom": 453, "magnetic_order": "none"}, "notes_on_the_results": {"notes": ["Without the coupling, neither edge is a threefold level that lies clear of the other bands, so no split-off energy is given.", "The remaining notes are on the crystal's structure and ground state.", "Its volume ends 6% smaller than in the measured structure from which it began. The calculation leaves out thermal and zero-point expansion."]}, "run_times": {"this_property": ["r²SCAN single point, 2 runs (38 atoms): 8 s (32 k-points) and 8 s (108 k-points) on 16 vCPUs.", "r²SCAN single point with band energies, 2 runs (38 atoms, 32 k-points): 12 s (bands at 52 k-points) and 26 s (bands at 135 k-points) on 16 vCPUs (Intel Xeon).", "r²SCAN+SOC single point with band energies (38 atoms, 32 k-points, with a search for the band edges over many further k-points): 31 s on 16 vCPUs (Intel Xeon).", "Together these used 23 vCPU-minutes."]}}